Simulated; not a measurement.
{"material": "amorphous Ca₀.₇Sc₀.₃O₁.₁₅ on 4H-SiC", "family": "amorphous insulators on GaN and silicon carbide", "design": {"channel": "4H-SiC", "host": "Ca", "guest": "Sc", "share": 0.3, "nitrogen": 0}, "what": "one periodic stack of amorphous Ca₀.₇Sc₀.₃O₁.₁₅ and 4H-SiC(0001), with two interfaces", "formula": "Ca33Sc14C120H24O66Si120", "method": "Quenched from the melt with the learned potential PET-MAD, and partly relaxed in r²SCAN with the channel's inner planes held. The barriers use this stack's line-up, HSE06 edges for the channel, and dielectric-dependent PBE0 edges for the vibrating glass. The channel is two mirrored halves, whose backs are capped with hydrogen and face each other across a gap.", "check_against_measurements": {"summary": "Barriers for holes were compared with 18 photoemission values from three groups, mostly of simple oxides on GaN. A change of insulator within one group's values was 0.63 eV off, against 1.03 eV for predicting no change, but among the metal oxides alone it was hardly better than predicting no change. Barriers for electrons failed the same check (1.6 eV off, no better than no change), and oxynitrides, the interface's own dipole and the other properties are unchecked.", "properties": {"barrier for holes": {"bar": "missed, with an error in a change of 0.63 eV, where 0.5 was allowed and predicting no change gives 1.03", "least_change_taken_as_resolved": "0.65 eV"}}, "failed": {"barrier for electrons": "an error in a change of 1.63 eV, against a bar of 0.50 and 1.60 for predicting no change"}}, "known_limit": "Against 12 measured cases on GaN and SiC, ten of this method's conduction edges were within about 0.8 eV, as often high as low. MgO's was about 3 eV too low, and that of an oxide of Al and Ti 1.5 eV too high. So a change in the barrier for electrons between insulators was no better than predicting none.", "caveats": ["By our own rule, a cell is partly crystallised if its cations' strongest Bragg peak is over half a perfect crystal's. Glassy ones have 0.15 to 0.4 of it, and some lie between.", "The hybrid's gaps of these glasses can miss those of real films by about 2 eV either way. Silica's is 9.9 eV against a measured 8.9 (Afanas'ev and Stesmans, 2000), and MgO's barriers on GaN are 2.3 eV for holes and 0.1 for electrons, against a measured 1.2 and 2.8 (Supardan and colleagues, 2019)."], "quench_ps": 13.8, "partly_crystallised": false, "strongest_bragg_peak_of_the_cations": 0.19, "barriers_ev": {"electrons": -1.025, "holes": 3.15}, "r2scan_gap_at_one_k_point_ev": 1.304, "largest_force_left_ev_angstrom": 0.034, "structure_from_learned_potential": {"lattice_angstrom": [[9.228, 5.328, 0.0], [-9.228, 5.328, 0.0], [0.0, 0.0, 50.673]], "sites_fractional": [["Si", 0.9996, 0.5014, 0.541], ["Si", 0.1666, 0.8373, 0.542], ["Si", 0.9981, 0.0006, 0.5418], ["Si", 0.168, 0.3376, 0.5414], ["Si", 0.335, 0.6681, 0.5417], ["Si", 0.3334, 0.1699, 0.5417], ["Si", 0.5002, 0.5019, 0.5424], ["Si", 0.6672, 0.8342, 0.5396], ["Si", 0.4981, 0.0013, 0.5411], ["Si", 0.668, 0.3365, 0.5411], ["Si", 0.8347, 0.6697, 0.5398], ["Si", 0.8356, 0.1707, 0.5399], ["C", 0.1679, 0.6698, 0.5294], ["C", 0.3326, 0.0025, 0.5288], ["C", 0.1653, 0.1675, 0.5293], ["C", 0.3352, 0.5027, 0.5287], ["C", 0.5002, 0.835, 0.5286], ["C", 0.5001, 0.3356, 0.529], ["C", 0.6664, 0.6672, 0.5283], ["C", 0.8339, 0.0014, 0.5282], ["C", 0.6661, 0.1682, 0.5284], ["C", 0.8341, 0.5023, 0.5282], ["C", 0.0012, 0.8366, 0.5284], ["C", 0.0018, 0.337, 0.528], ["Si", 0.1669, 0.6672, 0.4917], ["Si", 0.333, 0.0004, 0.4915], ["Si", 0.1663, 0.1666, 0.4917], ["Si", 0.3337, 0.5005, 0.4916], ["Si", 0.4997, 0.8334, 0.4913], ["Si", 0.4997, 0.3337, 0.4916], ["Si", 0.666, 0.6662, 0.4911], ["Si", 0.8337, 0.0002, 0.4911], ["Si", 0.6662, 0.1669, 0.4913], ["Si", 0.8334, 0.5002, 0.4911], ["Si", 0.0006, 0.8343, 0.4913], ["Si", 0.0006, 0.3343, 0.4911], ["C", 0.1667, 0.5, 0.4788], ["C", 0.3333, 0.8333, 0.4788], ["C", 0.1667, 1.0, 0.4788], ["C", 0.3333, 0.3333, 0.4788], ["C", 0.5, 0.6667, 0.4788], ["C", 0.5, 0.1667, 0.4788], ["C", 0.6667, 0.5, 0.4788], ["C", 0.8333, 0.8333, 0.4788], ["C", 0.6667, 1.0, 0.4788], ["C", 0.8333, 0.3333, 0.4788], ["C", 0.0, 0.6667, 0.4788], ["C", 0.0, 0.1667, 0.4788], ["Si", 0.1667, 0.5, 0.4414], ["Si", 0.3333, 0.8333, 0.4414], ["Si", 0.1667, 1.0, 0.4414], ["Si", 0.3333, 0.3333, 0.4414], ["Si", 0.5, 0.6667, 0.4414], ["Si", 0.5, 0.1667, 0.4414], ["Si", 0.6667, 0.5, 0.4414], ["Si", 0.8333, 0.8333, 0.4414], ["Si", 0.6667, 1.0, 0.4414], ["Si", 0.8333, 0.3333, 0.4414], ["Si", 0.0, 0.6667, 0.4414], ["Si", 0.0, 0.1667, 0.4414], ["C", 0.1667, 0.6667, 0.429], ["C", 0.3333, 0.0, 0.429], ["C", 0.1667, 0.1667, 0.429], ["C", 0.3333, 0.5, 0.429], ["C", 0.5, 0.8333, 0.429], ["C", 0.5, 0.3333, 0.429], ["C", 0.6667, 0.6667, 0.429], ["C", 0.8333, 0.0, 0.429], ["C", 0.6667, 0.1667, 0.429], ["C", 0.8333, 0.5, 0.429], ["C", 0.0, 0.8333, 0.429], ["C", 0.0, 0.3333, 0.429], ["Si", 0.1667, 0.6667, 0.3917], ["Si", 0.3333, 0.0, 0.3917], ["Si", 0.1667, 0.1667, 0.3917], ["Si", 0.3333, 0.5, 0.3917], ["Si", 0.5, 0.8333, 0.3917], ["Si", 0.5, 0.3333, 0.3917], ["Si", 0.6667, 0.6667, 0.3917], ["Si", 0.8333, 0.0, 0.3917], ["Si", 0.6667, 0.1667, 0.3917], ["Si", 0.8333, 0.5, 0.3917], ["Si", 0.0, 0.8333, 0.3917], ["Si", 0.0, 0.3333, 0.3917], ["C", 1.0, 0.5, 0.3794], ["C", 0.1667, 0.8333, 0.3794], ["C", 0.0, 0.0, 0.3794], ["C", 0.1667, 0.3333, 0.3794], ["C", 0.3333, 0.6667, 0.3794], ["C", 0.3333, 0.1667, 0.3794], ["C", 0.5, 0.5, 0.3794], ["C", 0.6667, 0.8333, 0.3794], ["C", 0.5, 1.0, 0.3794], ["C", 0.6667, 0.3333, 0.3794], ["C", 0.8333, 0.6667, 0.3794], ["C", 0.8333, 0.1667, 0.3794], ["Si", 1.0, 0.5, 0.3421], ["Si", 0.1667, 0.8333, 0.3421], ["Si", 0.0, 0.0, 0.3421], ["Si", 0.1667, 0.3333, 0.3421], ["Si", 0.3333, 0.6667, 0.3421], ["Si", 0.3333, 0.1667, 0.3421], ["Si", 0.5, 0.5, 0.3421], ["Si", 0.6667, 0.8333, 0.3421], ["Si", 0.5, 1.0, 0.3421], ["Si", 0.6667, 0.3333, 0.3421], ["Si", 0.8333, 0.6667, 0.3421], ["Si", 0.8333, 0.1667, 0.3421], ["C", 0.1667, 0.6667, 0.3296], ["C", 0.3333, 0.0, 0.3296], ["C", 0.1667, 0.1667, 0.3296], ["C", 0.3333, 0.5, 0.3296], ["C", 0.5, 0.8333, 0.3296], ["C", 0.5, 0.3333, 0.3296], ["C", 0.6667, 0.6667, 0.3296], ["C", 0.8333, 0.0, 0.3296], ["C", 0.6667, 0.1667, 0.3296], ["C", 0.8333, 0.5, 0.3296], ["C", 0.0, 0.8333, 0.3296], ["C", 0.0, 0.3333, 0.3296], ["H", 0.1667, 0.6667, 0.3085], ["H", 0.3333, 0.0, 0.3085], ["H", 0.1667, 0.1667, 0.3085], ["H", 0.3333, 0.5, 0.3085], ["H", 0.5, 0.8333, 0.3085], ["H", 0.5, 0.3333, 0.3085], ["H", 0.6667, 0.6667, 0.3085], ["H", 0.8333, 0.0, 0.3085], ["H", 0.6667, 0.1667, 0.3085], ["H", 0.8333, 0.5, 0.3085], ["H", 0.0, 0.8333, 0.3085], ["H", 0.0, 0.3333, 0.3085], ["Si", 0.0005, 0.5046, 0.0092], ["Si", 0.169, 0.8381, 0.9991], ["Si", 0.0034, 0.005, 0.9999], ["Si", 0.1686, 0.34, 0.0], ["Si", 0.3301, 0.6653, 0.9985], ["Si", 0.3376, 0.169, 0.0001], ["Si", 0.4995, 0.4995, 0.9987], ["Si", 0.6651, 0.8322, 0.9985], ["Si", 0.5015, 0.9982, 0.9978], ["Si", 0.6661, 0.3314, 0.998], ["Si", 0.8383, 0.6733, 0.9976], ["Si", 0.8308, 0.1692, 0.9994], ["C", 0.1681, 0.6713, 0.0129], ["C", 0.3353, 0.0004, 0.0122], ["C", 0.1686, 0.1713, 0.0122], ["C", 0.3347, 0.5023, 0.0125], ["C", 0.4987, 0.8313, 0.0117], ["C", 0.5034, 0.336, 0.0123], ["C", 0.6692, 0.6672, 0.0112], ["C", 0.8337, 0.0021, 0.0115], ["C", 0.666, 0.1673, 0.0121], ["C", 0.832, 0.503, 0.0117], ["C", 0.0015, 0.8368, 0.012], ["C", 0.9995, 0.3356, 0.0132], ["Si", 0.1686, 0.6689, 0.0505], ["Si", 0.334, 0.0003, 0.0491], ["Si", 0.1674, 0.1675, 0.0494], ["Si", 0.3346, 0.5006, 0.0493], ["Si", 0.5001, 0.8329, 0.0488], ["Si", 0.5006, 0.3336, 0.0492], ["Si", 0.6671, 0.667, 0.0488], ["Si", 0.8326, 0.9997, 0.049], ["Si", 0.6655, 0.166, 0.0491], ["Si", 0.8314, 0.5005, 0.0501], ["Si", 1.0, 0.8344, 0.0492], ["Si", 0.9998, 0.3325, 0.0506], ["C", 0.1667, 0.5, 0.062], ["C", 0.3333, 0.8333, 0.062], ["C", 0.1667, 1.0, 0.062], ["C", 0.3333, 0.3333, 0.062], ["C", 0.5, 0.6667, 0.062], ["C", 0.5, 0.1667, 0.062], ["C", 0.6667, 0.5, 0.062], ["C", 0.8333, 0.8333, 0.062], ["C", 0.6667, 1.0, 0.062], ["C", 0.8333, 0.3333, 0.062], ["C", 0.0, 0.6667, 0.062], ["C", 0.0, 0.1667, 0.062], ["Si", 0.1667, 0.5, 0.0994], ["Si", 0.3333, 0.8333, 0.0994], ["Si", 0.1667, 1.0, 0.0994], ["Si", 0.3333, 0.3333, 0.0994], ["Si", 0.5, 0.6667, 0.0994], ["Si", 0.5, 0.1667, 0.0994], ["Si", 0.6667, 0.5, 0.0994], ["Si", 0.8333, 0.8333, 0.0994], ["Si", 0.6667, 1.0, 0.0994], ["Si", 0.8333, 0.3333, 0.0994], ["Si", 0.0, 0.6667, 0.0994], ["Si", 0.0, 0.1667, 0.0994], ["C", 0.1667, 0.6667, 0.1118], ["C", 0.3333, 0.0, 0.1118], ["C", 0.1667, 0.1667, 0.1118], ["C", 0.3333, 0.5, 0.1118], ["C", 0.5, 0.8333, 0.1118], ["C", 0.5, 0.3333, 0.1118], ["C", 0.6667, 0.6667, 0.1118], ["C", 0.8333, 0.0, 0.1118], ["C", 0.6667, 0.1667, 0.1118], ["C", 0.8333, 0.5, 0.1118], ["C", 0.0, 0.8333, 0.1118], ["C", 0.0, 0.3333, 0.1118], ["Si", 0.1667, 0.6667, 0.1491], ["Si", 0.3333, 0.0, 0.1491], ["Si", 0.1667, 0.1667, 0.1491], ["Si", 0.3333, 0.5, 0.1491], ["Si", 0.5, 0.8333, 0.1491], ["Si", 0.5, 0.3333, 0.1491], ["Si", 0.6667, 0.6667, 0.1491], ["Si", 0.8333, 0.0, 0.1491], ["Si", 0.6667, 0.1667, 0.1491], ["Si", 0.8333, 0.5, 0.1491], ["Si", 0.0, 0.8333, 0.1491], ["Si", 0.0, 0.3333, 0.1491], ["C", 1.0, 0.5, 0.1614], ["C", 0.1667, 0.8333, 0.1614], ["C", 0.0, 0.0, 0.1614], ["C", 0.1667, 0.3333, 0.1614], ["C", 0.3333, 0.6667, 0.1614], ["C", 0.3333, 0.1667, 0.1614], ["C", 0.5, 0.5, 0.1614], ["C", 0.6667, 0.8333, 0.1614], ["C", 0.5, 1.0, 0.1614], ["C", 0.6667, 0.3333, 0.1614], ["C", 0.8333, 0.6667, 0.1614], ["C", 0.8333, 0.1667, 0.1614], ["Si", 1.0, 0.5, 0.1988], ["Si", 0.1667, 0.8333, 0.1988], ["Si", 0.0, 0.0, 0.1988], ["Si", 0.1667, 0.3333, 0.1988], ["Si", 0.3333, 0.6667, 0.1988], ["Si", 0.3333, 0.1667, 0.1988], ["Si", 0.5, 0.5, 0.1988], ["Si", 0.6667, 0.8333, 0.1988], ["Si", 0.5, 1.0, 0.1988], ["Si", 0.6667, 0.3333, 0.1988], ["Si", 0.8333, 0.6667, 0.1988], ["Si", 0.8333, 0.1667, 0.1988], ["C", 0.1667, 0.6667, 0.2112], ["C", 0.3333, 0.0, 0.2112], ["C", 0.1667, 0.1667, 0.2112], ["C", 0.3333, 0.5, 0.2112], ["C", 0.5, 0.8333, 0.2112], ["C", 0.5, 0.3333, 0.2112], ["C", 0.6667, 0.6667, 0.2112], ["C", 0.8333, 0.0, 0.2112], ["C", 0.6667, 0.1667, 0.2112], ["C", 0.8333, 0.5, 0.2112], ["C", 0.0, 0.8333, 0.2112], ["C", 0.0, 0.3333, 0.2112], ["H", 0.1667, 0.6667, 0.2323], ["H", 0.3333, 0.0, 0.2323], ["H", 0.1667, 0.1667, 0.2323], ["H", 0.3333, 0.5, 0.2323], ["H", 0.5, 0.8333, 0.2323], ["H", 0.5, 0.3333, 0.2323], ["H", 0.6667, 0.6667, 0.2323], ["H", 0.8333, 0.0, 0.2323], ["H", 0.6667, 0.1667, 0.2323], ["H", 0.8333, 0.5, 0.2323], ["H", 0.0, 0.8333, 0.2323], ["H", 0.0, 0.3333, 0.2323], ["O", 0.0097, 0.1809, 0.9147], ["O", 0.7238, 0.3872, 0.7442], ["O", 0.6983, 0.1869, 0.6299], ["Sc", 0.8183, 0.575, 0.7676], ["Sc", 0.526, 0.9494, 0.7713], ["O", 0.8744, 0.6091, 0.8071], ["O", 0.3432, 0.1742, 0.9685], ["Ca", 0.5002, 0.6717, 0.6011], ["O", 0.0943, 0.3501, 0.7975], ["O", 0.6711, 0.3684, 0.8454], ["O", 0.2068, 0.2791, 0.8742], ["O", 0.9393, 0.2022, 0.7391], ["Ca", 0.0546, 0.1876, 0.8355], ["O", 0.7114, 0.1668, 0.7856], ["O", 0.1626, 0.8325, 0.9674], ["O", 0.2251, 0.1791, 0.7525], ["O", 0.8364, 0.6787, 0.5722], ["O", 0.7486, 0.6556, 0.6243], ["O", 0.5004, 0.5073, 0.5746], ["Ca", 0.4898, 0.9611, 0.7102], ["O", 0.845, 0.1877, 0.9678], ["Ca", 0.2689, 0.352, 0.7225], ["Ca", 0.992, 0.4042, 0.9503], ["O", 0.3801, 0.7447, 0.7846], ["O", 0.632, 0.3998, 0.6672], ["Ca", 0.4899, 0.2905, 0.7594], ["Ca", 0.7637, 0.8518, 0.7182], ["O", 0.5704, 0.3075, 0.9082], ["O", 0.0281, 0.5101, 0.6292], ["Ca", 0.74, 0.7724, 0.8817], ["Ca", 0.6901, 0.5126, 0.7102], ["Sc", 0.1855, 0.5513, 0.7806], ["Ca", 0.7558, 0.3321, 0.884], ["O", 0.4947, 0.4993, 0.9666], ["Ca", 0.6775, 0.0222, 0.5956], ["Sc", 0.0331, 0.8647, 0.9441], ["Ca", 0.2311, 0.866, 0.6673], ["O", 0.9884, 0.511, 0.7653], ["Ca", 0.4767, 0.6663, 0.9427], ["O", 0.0815, 0.9136, 0.6426], ["O", 0.3042, 0.6524, 0.9673], ["Sc", 0.6744, 0.5202, 0.8221], ["Ca", 0.515, 0.178, 0.5985], ["O", 0.1949, 0.0272, 0.9197], ["Ca", 0.2316, 0.9917, 0.7303], ["O", 0.9954, 0.5012, 0.5734], ["Ca", 0.1097, 0.5853, 0.7229], ["Sc", 0.8194, 0.8207, 0.5951], ["O", 0.3335, 0.173, 0.5742], ["Ca", 0.8403, 0.393, 0.6587], ["O", 0.9194, 0.2781, 0.8569], ["O", 0.442, 0.0418, 0.7496], ["O", 0.8545, 0.6785, 0.9653], ["Ca", 0.4651, 0.3931, 0.882], ["Sc", 0.5982, 0.556, 0.6527], ["O", 0.6782, 0.3416, 0.9664], ["O", 0.3411, 0.6729, 0.5741], ["Ca", 0.1757, 0.4434, 0.6556], ["Ca", 0.0007, 0.3159, 0.6005], ["Ca", 0.8293, 0.0125, 0.9428], ["O", 0.7277, 0.9061, 0.6263], ["O", 0.7079, 0.1789, 0.6853], ["Ca", 0.6617, 0.4982, 0.9393], ["O", 0.8299, 0.0115, 0.6828], ["O", 0.8998, 0.8758, 0.9149], ["O", 0.3845, 0.1804, 0.6328], ["O", 0.9994, 0.432, 0.69], ["Ca", 0.3249, 0.3418, 0.6029], ["O", 0.473, 0.9525, 0.6623], ["Sc", 0.8313, 0.2939, 0.757], ["O", 0.6944, 0.6888, 0.6827], ["Ca", 0.8605, 0.8576, 0.6555], ["O", 0.9667, 0.97, 0.8594], ["O", 0.1633, 0.8425, 0.5744], ["O", 0.1527, 0.349, 0.9685], ["O", 0.4942, 0.0001, 0.5733], ["Sc", 0.0515, 0.333, 0.8879], ["Ca", 0.2085, 0.2213, 0.944], ["Sc", 0.5071, 0.1786, 0.6637], ["O", 0.6643, 0.8291, 0.9664], ["O", 0.9848, 0.9848, 0.5748], ["Ca", 0.8348, 0.3348, 0.8206], ["O", 0.4957, 0.4628, 0.7311], ["Ca", 0.1906, 0.1487, 0.6594], ["O", 0.1261, 0.2571, 0.6289], ["Sc", 0.9292, 0.2184, 0.699], ["Sc", 0.0648, 0.0489, 0.8936], ["O", 0.6068, 0.5012, 0.7842], ["Sc", 0.6843, 0.0313, 0.6564], ["Ca", 0.4541, 0.1174, 0.9386], ["O", 0.4131, 0.5291, 0.6373], ["O", 0.1287, 0.2692, 0.6876], ["O", 0.172, 0.3431, 0.5732], ["Ca", 0.5005, 0.628, 0.7598], ["O", 0.9956, 0.0414, 0.799], ["O", 0.9669, 0.4307, 0.908], ["Ca", 0.9152, 0.8393, 0.8225], ["O", 0.8382, 0.7131, 0.74], ["O", 0.5085, 0.9987, 0.9665], ["Ca", 0.1695, 0.672, 0.597], ["O", 0.6955, 0.6831, 0.8418], ["Sc", 0.0638, 0.1843, 0.7719], ["Ca", 0.8251, 0.5136, 0.5993], ["O", 0.2515, 0.5182, 0.7472], ["O", 0.2354, 0.8073, 0.7087], ["O", 0.8432, 0.1728, 0.5716], ["O", 0.6717, 0.8325, 0.5726], ["O", 0.0114, 0.0094, 0.9671], ["O", 0.3412, 0.0988, 0.6888], ["Ca", 0.1662, 0.0083, 0.6016], ["O", 0.5612, 0.5943, 0.9063], ["O", 0.6734, 0.3431, 0.5732], ["O", 0.5931, 0.8719, 0.7416]]}, "structure_after_r2scan": {"lattice_angstrom": [[9.228, 5.328, 0.0], [-9.228, 5.328, 0.0], [0.0, 0.0, 50.673]], "sites_fractional": [["Si", 0.9988, 0.4979, 0.5407], ["Si", 0.1656, 0.8328, 0.5417], ["Si", 0.9971, 0.9975, 0.5414], ["Si", 0.1673, 0.3346, 0.5408], ["Si", 0.335, 0.6652, 0.5416], ["Si", 0.3317, 0.1656, 0.5411], ["Si", 0.4987, 0.4974, 0.542], ["Si", 0.6659, 0.8305, 0.5393], ["Si", 0.4972, 0.998, 0.5408], ["Si", 0.667, 0.3334, 0.5407], ["Si", 0.8338, 0.6669, 0.5395], ["Si", 0.8331, 0.1668, 0.5399], ["C", 0.1674, 0.6663, 0.5294], ["C", 0.3314, 0.9989, 0.5287], ["C", 0.1644, 0.1648, 0.5292], ["C", 0.3344, 0.5, 0.5286], ["C", 0.4997, 0.8323, 0.5286], ["C", 0.499, 0.332, 0.5289], ["C", 0.6652, 0.6639, 0.5283], ["C", 0.8327, 0.9986, 0.5284], ["C", 0.6651, 0.1657, 0.5284], ["C", 0.8335, 0.4999, 0.5283], ["C", 0.0006, 0.8338, 0.5284], ["C", 0.0001, 0.3332, 0.5281], ["Si", 0.167, 0.6666, 0.4916], ["Si", 0.3328, 0.9998, 0.4914], ["Si", 0.166, 0.166, 0.4915], ["Si", 0.3337, 0.5001, 0.4914], ["Si", 0.4997, 0.833, 0.4912], ["Si", 0.4996, 0.3331, 0.4915], ["Si", 0.6658, 0.6656, 0.491], ["Si", 0.8335, 0.9997, 0.491], ["Si", 0.6661, 0.1665, 0.4912], ["Si", 0.8333, 0.4998, 0.491], ["Si", 0.0005, 0.8338, 0.4912], ["Si", 0.0002, 0.3336, 0.4911], ["C", 0.1667, 0.5, 0.4788], ["C", 0.3333, 0.8333, 0.4788], ["C", 0.1667, 1.0, 0.4788], ["C", 0.3333, 0.3333, 0.4788], ["C", 0.5, 0.6667, 0.4788], ["C", 0.5, 0.1667, 0.4788], ["C", 0.6667, 0.5, 0.4788], ["C", 0.8333, 0.8333, 0.4788], ["C", 0.6667, 1.0, 0.4788], ["C", 0.8333, 0.3333, 0.4788], ["C", 0.0, 0.6667, 0.4788], ["C", 0.0, 0.1667, 0.4788], ["Si", 0.1667, 0.5, 0.4414], ["Si", 0.3333, 0.8333, 0.4414], ["Si", 0.1667, 1.0, 0.4414], ["Si", 0.3333, 0.3333, 0.4414], ["Si", 0.5, 0.6667, 0.4414], ["Si", 0.5, 0.1667, 0.4414], ["Si", 0.6667, 0.5, 0.4414], ["Si", 0.8333, 0.8333, 0.4414], ["Si", 0.6667, 1.0, 0.4414], ["Si", 0.8333, 0.3333, 0.4414], ["Si", 0.0, 0.6667, 0.4414], ["Si", 0.0, 0.1667, 0.4414], ["C", 0.1667, 0.6667, 0.429], ["C", 0.3333, 0.0, 0.429], ["C", 0.1667, 0.1667, 0.429], ["C", 0.3333, 0.5, 0.429], ["C", 0.5, 0.8333, 0.429], ["C", 0.5, 0.3333, 0.429], ["C", 0.6667, 0.6667, 0.429], ["C", 0.8333, 0.0, 0.429], ["C", 0.6667, 0.1667, 0.429], ["C", 0.8333, 0.5, 0.429], ["C", 0.0, 0.8333, 0.429], ["C", 0.0, 0.3333, 0.429], ["Si", 0.1667, 0.6667, 0.3917], ["Si", 0.3333, 0.0, 0.3917], ["Si", 0.1667, 0.1667, 0.3917], ["Si", 0.3333, 0.5, 0.3917], ["Si", 0.5, 0.8333, 0.3917], ["Si", 0.5, 0.3333, 0.3917], ["Si", 0.6667, 0.6667, 0.3917], ["Si", 0.8333, 0.0, 0.3917], ["Si", 0.6667, 0.1667, 0.3917], ["Si", 0.8333, 0.5, 0.3917], ["Si", 0.0, 0.8333, 0.3917], ["Si", 0.0, 0.3333, 0.3917], ["C", 1.0, 0.5, 0.3794], ["C", 0.1667, 0.8333, 0.3794], ["C", 0.0, 0.0, 0.3794], ["C", 0.1667, 0.3333, 0.3794], ["C", 0.3333, 0.6667, 0.3794], ["C", 0.3333, 0.1667, 0.3794], ["C", 0.5, 0.5, 0.3794], ["C", 0.6667, 0.8333, 0.3794], ["C", 0.5, 1.0, 0.3794], ["C", 0.6667, 0.3333, 0.3794], ["C", 0.8333, 0.6667, 0.3794], ["C", 0.8333, 0.1667, 0.3794], ["Si", 1.0, 0.5, 0.3421], ["Si", 0.1667, 0.8333, 0.3421], ["Si", 0.0, 0.0, 0.3421], ["Si", 0.1667, 0.3333, 0.3421], ["Si", 0.3333, 0.6667, 0.3421], ["Si", 0.3333, 0.1667, 0.3421], ["Si", 0.5, 0.5, 0.3421], ["Si", 0.6667, 0.8333, 0.3421], ["Si", 0.5, 1.0, 0.3421], ["Si", 0.6667, 0.3333, 0.3421], ["Si", 0.8333, 0.6667, 0.3421], ["Si", 0.8333, 0.1667, 0.3421], ["C", 0.1667, 0.6667, 0.3296], ["C", 0.3333, 0.0, 0.3296], ["C", 0.1667, 0.1667, 0.3296], ["C", 0.3333, 0.5, 0.3296], ["C", 0.5, 0.8333, 0.3296], ["C", 0.5, 0.3333, 0.3296], ["C", 0.6667, 0.6667, 0.3296], ["C", 0.8333, 0.0, 0.3296], ["C", 0.6667, 0.1667, 0.3296], ["C", 0.8333, 0.5, 0.3296], ["C", 0.0, 0.8333, 0.3296], ["C", 0.0, 0.3333, 0.3296], ["H", 0.1667, 0.6667, 0.3085], ["H", 0.3333, 0.0, 0.3085], ["H", 0.1667, 0.1667, 0.3085], ["H", 0.3333, 0.5, 0.3085], ["H", 0.5, 0.8333, 0.3085], ["H", 0.5, 0.3333, 0.3085], ["H", 0.6667, 0.6667, 0.3085], ["H", 0.8333, 0.0, 0.3085], ["H", 0.6667, 0.1667, 0.3085], ["H", 0.8333, 0.5, 0.3085], ["H", 0.0, 0.8333, 0.3085], ["H", 0.0, 0.3333, 0.3085], ["Si", 0.0, 0.5033, 0.0093], ["Si", 0.1683, 0.8352, 0.9999], ["Si", 0.0028, 0.0023, 0.0002], ["Si", 0.1695, 0.3366, 0.0], ["Si", 0.3248, 0.6606, 0.9991], ["Si", 0.3378, 0.167, 0.0002], ["Si", 0.4986, 0.4988, 0.999], ["Si", 0.6636, 0.8299, 0.9988], ["Si", 0.5009, 0.9964, 0.9978], ["Si", 0.6648, 0.3317, 0.9985], ["Si", 0.8374, 0.6714, 0.9986], ["Si", 0.8311, 0.1701, 0.999], ["C", 0.1667, 0.6696, 0.0137], ["C", 0.3355, 0.9991, 0.0121], ["C", 0.1685, 0.1686, 0.0121], ["C", 0.3337, 0.5002, 0.0126], ["C", 0.4965, 0.8288, 0.0114], ["C", 0.502, 0.335, 0.0123], ["C", 0.6683, 0.666, 0.0115], ["C", 0.833, 0.0015, 0.011], ["C", 0.6656, 0.1666, 0.0117], ["C", 0.8313, 0.501, 0.0119], ["C", 0.0011, 0.8353, 0.0124], ["C", 0.0002, 0.3348, 0.0127], ["Si", 0.168, 0.6684, 0.0509], ["Si", 0.334, 0.0, 0.0492], ["Si", 0.1677, 0.1671, 0.0494], ["Si", 0.3344, 0.5001, 0.0494], ["Si", 0.4994, 0.8322, 0.0488], ["Si", 0.5002, 0.3332, 0.0493], ["Si", 0.6669, 0.6668, 0.0489], ["Si", 0.8324, 0.9997, 0.0489], ["Si", 0.6653, 0.1657, 0.0489], ["Si", 0.8316, 0.5, 0.0503], ["Si", 0.9999, 0.8341, 0.0495], ["Si", 1.0, 0.3327, 0.0506], ["C", 0.1667, 0.5, 0.062], ["C", 0.3333, 0.8333, 0.062], ["C", 0.1667, 1.0, 0.062], ["C", 0.3333, 0.3333, 0.062], ["C", 0.5, 0.6667, 0.062], ["C", 0.5, 0.1667, 0.062], ["C", 0.6667, 0.5, 0.062], ["C", 0.8333, 0.8333, 0.062], ["C", 0.6667, 1.0, 0.062], ["C", 0.8333, 0.3333, 0.062], ["C", 0.0, 0.6667, 0.062], ["C", 0.0, 0.1667, 0.062], ["Si", 0.1667, 0.5, 0.0994], ["Si", 0.3333, 0.8333, 0.0994], ["Si", 0.1667, 1.0, 0.0994], ["Si", 0.3333, 0.3333, 0.0994], ["Si", 0.5, 0.6667, 0.0994], ["Si", 0.5, 0.1667, 0.0994], ["Si", 0.6667, 0.5, 0.0994], ["Si", 0.8333, 0.8333, 0.0994], ["Si", 0.6667, 1.0, 0.0994], ["Si", 0.8333, 0.3333, 0.0994], ["Si", 0.0, 0.6667, 0.0994], ["Si", 0.0, 0.1667, 0.0994], ["C", 0.1667, 0.6667, 0.1118], ["C", 0.3333, 0.0, 0.1118], ["C", 0.1667, 0.1667, 0.1118], ["C", 0.3333, 0.5, 0.1118], ["C", 0.5, 0.8333, 0.1118], ["C", 0.5, 0.3333, 0.1118], ["C", 0.6667, 0.6667, 0.1118], ["C", 0.8333, 0.0, 0.1118], ["C", 0.6667, 0.1667, 0.1118], ["C", 0.8333, 0.5, 0.1118], ["C", 0.0, 0.8333, 0.1118], ["C", 0.0, 0.3333, 0.1118], ["Si", 0.1667, 0.6667, 0.1491], ["Si", 0.3333, 0.0, 0.1491], ["Si", 0.1667, 0.1667, 0.1491], ["Si", 0.3333, 0.5, 0.1491], ["Si", 0.5, 0.8333, 0.1491], ["Si", 0.5, 0.3333, 0.1491], ["Si", 0.6667, 0.6667, 0.1491], ["Si", 0.8333, 0.0, 0.1491], ["Si", 0.6667, 0.1667, 0.1491], ["Si", 0.8333, 0.5, 0.1491], ["Si", 0.0, 0.8333, 0.1491], ["Si", 0.0, 0.3333, 0.1491], ["C", 1.0, 0.5, 0.1614], ["C", 0.1667, 0.8333, 0.1614], ["C", 0.0, 0.0, 0.1614], ["C", 0.1667, 0.3333, 0.1614], ["C", 0.3333, 0.6667, 0.1614], ["C", 0.3333, 0.1667, 0.1614], ["C", 0.5, 0.5, 0.1614], ["C", 0.6667, 0.8333, 0.1614], ["C", 0.5, 1.0, 0.1614], ["C", 0.6667, 0.3333, 0.1614], ["C", 0.8333, 0.6667, 0.1614], ["C", 0.8333, 0.1667, 0.1614], ["Si", 1.0, 0.5, 0.1988], ["Si", 0.1667, 0.8333, 0.1988], ["Si", 0.0, 0.0, 0.1988], ["Si", 0.1667, 0.3333, 0.1988], ["Si", 0.3333, 0.6667, 0.1988], ["Si", 0.3333, 0.1667, 0.1988], ["Si", 0.5, 0.5, 0.1988], ["Si", 0.6667, 0.8333, 0.1988], ["Si", 0.5, 1.0, 0.1988], ["Si", 0.6667, 0.3333, 0.1988], ["Si", 0.8333, 0.6667, 0.1988], ["Si", 0.8333, 0.1667, 0.1988], ["C", 0.1667, 0.6667, 0.2112], ["C", 0.3333, 0.0, 0.2112], ["C", 0.1667, 0.1667, 0.2112], ["C", 0.3333, 0.5, 0.2112], ["C", 0.5, 0.8333, 0.2112], ["C", 0.5, 0.3333, 0.2112], ["C", 0.6667, 0.6667, 0.2112], ["C", 0.8333, 0.0, 0.2112], ["C", 0.6667, 0.1667, 0.2112], ["C", 0.8333, 0.5, 0.2112], ["C", 0.0, 0.8333, 0.2112], ["C", 0.0, 0.3333, 0.2112], ["H", 0.1667, 0.6667, 0.2323], ["H", 0.3333, 0.0, 0.2323], ["H", 0.1667, 0.1667, 0.2323], ["H", 0.3333, 0.5, 0.2323], ["H", 0.5, 0.8333, 0.2323], ["H", 0.5, 0.3333, 0.2323], ["H", 0.6667, 0.6667, 0.2323], ["H", 0.8333, 0.0, 0.2323], ["H", 0.6667, 0.1667, 0.2323], ["H", 0.8333, 0.5, 0.2323], ["H", 0.0, 0.8333, 0.2323], ["H", 0.0, 0.3333, 0.2323], ["O", 0.0052, 0.156, 0.9146], ["O", 0.6967, 0.3453, 0.7437], ["O", 0.6688, 0.152, 0.6317], ["Sc", 0.7964, 0.5412, 0.7667], ["Sc", 0.501, 0.9077, 0.7699], ["O", 0.8631, 0.6139, 0.8037], ["O", 0.3463, 0.1697, 0.9684], ["Ca", 0.4988, 0.6577, 0.6009], ["O", 0.0695, 0.3147, 0.7974], ["O", 0.6977, 0.3311, 0.8399], ["O", 0.2113, 0.2694, 0.8738], ["O", 0.9227, 0.1707, 0.7389], ["Ca", 0.0642, 0.1632, 0.8371], ["O", 0.6877, 0.1097, 0.7828], ["O", 0.1609, 0.8224, 0.9682], ["O", 0.2007, 0.1409, 0.7532], ["O", 0.8354, 0.6749, 0.5721], ["O", 0.7327, 0.6329, 0.6239], ["O", 0.4967, 0.497, 0.5743], ["Ca", 0.4682, 0.9313, 0.7089], ["O", 0.8484, 0.1926, 0.9671], ["Ca", 0.2414, 0.3132, 0.7231], ["Ca", 0.014, 0.4143, 0.9511], ["O", 0.3584, 0.7045, 0.7847], ["O", 0.6182, 0.365, 0.6663], ["Ca", 0.466, 0.252, 0.7596], ["Ca", 0.7328, 0.8061, 0.7166], ["O", 0.595, 0.3334, 0.9062], ["O", 0.0236, 0.4911, 0.6299], ["Ca", 0.7304, 0.7573, 0.8832], ["Ca", 0.6611, 0.4679, 0.7094], ["Sc", 0.159, 0.5148, 0.7808], ["Ca", 0.7764, 0.3493, 0.8824], ["O", 0.4938, 0.5005, 0.9669], ["Ca", 0.6713, 0.0095, 0.5955], ["Sc", 0.0317, 0.8524, 0.9456], ["Ca", 0.2134, 0.8298, 0.6662], ["O", 0.9634, 0.4741, 0.7645], ["Ca", 0.4678, 0.6672, 0.9444], ["O", 0.0685, 0.8865, 0.6415], ["O", 0.2862, 0.637, 0.968], ["Sc", 0.6775, 0.4822, 0.8219], ["Ca", 0.512, 0.1721, 0.597], ["O", 0.1865, 0.0091, 0.9198], ["Ca", 0.2115, 0.9597, 0.7286], ["O", 0.9946, 0.4949, 0.5732], ["Ca", 0.0875, 0.5497, 0.7226], ["Sc", 0.8191, 0.8159, 0.5944], ["O", 0.3291, 0.1643, 0.5738], ["Ca", 0.8279, 0.3603, 0.6582], ["O", 0.9185, 0.2381, 0.858], ["O", 0.4158, 0.0026, 0.749], ["O", 0.8537, 0.6756, 0.9662], ["Ca", 0.4673, 0.4083, 0.8823], ["Sc", 0.5827, 0.5213, 0.6513], ["O", 0.6716, 0.343, 0.9665], ["O", 0.343, 0.6686, 0.5742], ["Ca", 0.1646, 0.4131, 0.6551], ["Ca", 0.9996, 0.3069, 0.599], ["Ca", 0.8295, 0.0075, 0.9446], ["O", 0.721, 0.8881, 0.6264], ["O", 0.698, 0.1438, 0.6856], ["Ca", 0.6657, 0.5137, 0.9403], ["O", 0.8132, 0.9715, 0.683], ["O", 0.8911, 0.8505, 0.9154], ["O", 0.3726, 0.1529, 0.6318], ["O", 0.985, 0.3958, 0.69], ["Ca", 0.317, 0.3284, 0.6012], ["O", 0.4559, 0.9117, 0.6622], ["Sc", 0.8071, 0.2558, 0.756], ["O", 0.6743, 0.6491, 0.6819], ["Ca", 0.8451, 0.8223, 0.6551], ["O", 0.9562, 0.943, 0.8594], ["O", 0.161, 0.8325, 0.5743], ["O", 0.1553, 0.3383, 0.9682], ["O", 0.4935, 0.9952, 0.5731], ["Sc", 0.0521, 0.3091, 0.8885], ["Ca", 0.2041, 0.2042, 0.9442], ["Sc", 0.4955, 0.1441, 0.6611], ["O", 0.662, 0.824, 0.9666], ["O", 0.9825, 0.9802, 0.5747], ["Ca", 0.8158, 0.2405, 0.8205], ["O", 0.4692, 0.4231, 0.7314], ["Ca", 0.1807, 0.1204, 0.6581], ["O", 0.1154, 0.2316, 0.6279], ["Sc", 0.9117, 0.1798, 0.6984], ["Sc", 0.0532, 0.0189, 0.8949], ["O", 0.5868, 0.4555, 0.7852], ["Sc", 0.6676, 0.9939, 0.6564], ["Ca", 0.4964, 0.152, 0.9417], ["O", 0.4008, 0.5042, 0.6368], ["O", 0.1134, 0.2316, 0.6871], ["O", 0.1709, 0.3396, 0.5727], ["Ca", 0.4733, 0.5879, 0.7598], ["O", 0.9696, 0.0129, 0.8003], ["O", 0.9832, 0.4245, 0.9071], ["Ca", 0.8877, 0.8124, 0.8234], ["O", 0.8086, 0.6698, 0.7382], ["O", 0.5101, 0.9957, 0.9662], ["Ca", 0.1687, 0.6621, 0.5965], ["O", 0.6727, 0.6142, 0.8479], ["Sc", 0.0391, 0.1486, 0.7721], ["Ca", 0.825, 0.5094, 0.5982], ["O", 0.2255, 0.4792, 0.7477], ["O", 0.2091, 0.7708, 0.708], ["O", 0.8344, 0.1654, 0.5719], ["O", 0.6702, 0.8251, 0.5726], ["O", 0.0119, 0.003, 0.9672], ["O", 0.3294, 0.0612, 0.6879], ["Ca", 0.1635, 0.996, 0.6007], ["O", 0.546, 0.6, 0.9075], ["O", 0.6727, 0.3392, 0.573], ["O", 0.5618, 0.8272, 0.7401]]}, "definitions": "The barrier for holes is the channel's valence edge less the insulator's, and that for electrons is the insulator's conduction edge less the channel's. By our own rule, the glass's valence edge passes over one filled level for every 20 anions, which in oxides usually puts it 0.2 to 0.7 eV under the highest, and with nitrogen can put it further. Its conduction edge passes over up to as many empty levels that are spread over fewer than ten atoms.", "run_times": ["r²SCAN and HSE06 on the channel's crystal (8 atoms): 8 s on 16 vCPUs (Intel Xeon).", "melt, quench and vibrations of the glass with PET-MAD, 6 runs (114 atoms): 2,068 to 5,602 s each on 4 vCPUs (AMD EPYC).", "r²SCAN relaxation of the glass in the DFT code, 6 runs (114 atoms): 132 to 602 s each on 16 vCPUs (AMD EPYC, Intel Xeon).", "levels of the glass in the DFT code, once with HSE06 and twice with dielectric-dependent PBE0, 6 runs (114 atoms): 355 to 1,069 s each on 16 vCPUs (AMD EPYC, Intel Xeon).", "melt and quench of the insulator on the channel with PET-MAD, 10 runs (281 atoms): 759 to 2,661 s each on 16 vCPUs (AMD EPYC, Intel Xeon).", "r²SCAN relaxation of the stack in the DFT code, 10 runs (377 atoms): 207 to 1,723 s each on 16 vCPUs (AMD EPYC, Intel Xeon)."]}